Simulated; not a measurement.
{"formula": "YSc3O6", "space_group": "Ia-3", "property": "Bader charges", "method": {"name": "r²SCAN, with Bader's analysis of the density", "program": "our DFT code", "known_error": "In our tests on over 100 crystals, our DFT code's and VASP's mean charges of an element differed by 0.01 e in the median, and by about 0.3 e at most, in perchlorates, where our DFT code's match a calculation with all the electrons."}, "notes": ["A Bader charge is not an oxidation state: in a salt it's usually smaller, and in an alloy it also counts how the atoms share the space.", "Our own script averages the atoms' charges, and gives any maximum of the density on a bond between two like atoms of a non-metal or metalloid to those atoms.", "The remaining notes are on the crystal's structure and ground state.", "The gap in r²SCAN is typically 20 to 30% too narrow, by our tests."], "structure": {"cell": {"a": 10.032}, "sites": [["Y", "8a", 0, 0, 0], ["Sc", "24d", 0.2804, 0, 0.25], ["O", "48e", 0.1022, 0.1484, 0.6318]], "relaxed_in": "r²SCAN", "starting_structure": "an ordered model of a disordered alloy, made by putting other elements into a structure from the Materials Project or the Crystallography Open Database and relaxing it with the learned potential PET-OMat"}, "values": {"mean_charges_e": {"Y": 2.21, "Sc": 2.09, "O": -1.42}, "mean_basin_volumes_Å3": {"Y": 12.2, "Sc": 8.8, "O": 14.6}}, "ground_state": {"method": "r²SCAN", "program": "our DFT code", "energy_above_hull_meV_per_atom": 33, "magnetic_order": "none"}, "run_times": {"this_property": ["Our DFT code, r²SCAN single point with Bader charges (40 atoms, 5×5×5 k-mesh): 13 s on 16 vCPUs (AMD EPYC)."]}}